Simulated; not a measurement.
{"film": "amorphous In–Ga–Zn oxide (In:Ga:Zn = 1:4:1)", "defect": "a proton", "series": "Protons in whole cells of amorphous In–Ga–Zn oxides, from film to film", "method": "Plane-wave PAW DFT in our DFT code, at the one k-point (¼, ¼, ¼) and at the film's own fixed lattice. r²SCAN found the structures, with the middle of a smooth cutoff at 330 eV in the searches and then at 540 eV. HSE06, DD-PBE0 and HISS are single points at those structures, at 510 eV. DD-PBE0 has 1/ε∞ = 0.294 of exact exchange, by the film's calculated ε∞, and HISS is a double range-separated hybrid. An even number of electrons was relaxed without spin, and then tested for a lower magnetic state in r²SCAN, but not in the hybrids. \"HSE06, relaxed\" has each structure converged again in HSE06. The search alone was at the k-point (½, ½, ½). A site is named by the metals about its O in the perfect film. The proton was relaxed from three starts on every O, and from more on the lower ones, with no anneal of the film. The hydride was relaxed in holes throughout the cell, and again about the lowest. A minimum or a hop wasn't kept if its atoms that move over 0.5 Å are 20 or more, and form a chain across the cell, and so join their own images. A glass can relax for good when it's disturbed. So at low or limiting minima the defect was undone and the film relaxed, and any gain of over 0.05 eV was added back there, and at each minimum that is nearer to that film than to the first. That test can miss a gain, so a low site may still owe some of its depth to one. It can also find a gain that a form hadn't taken, which puts that form too high. At −1, H was also searched throughout the cell as a hydroxyl beside two electrons that metals trap, mostly by drawing two metals together as the O between them made way. That search was at (¼, ¼, ¼), and passed over any form whose undoing left the glass itself lower. Each such form has its own correction for images. It had no hops, so how fast it arises is unknown. The table's energies are r²SCAN single points at 540 eV on the search's structures. An O's lowest minimum may also be one that the search for hops came upon, and the low sites were searched hardest. The cell's lowest were relaxed again at 540 eV. A linear fit of ours, of the hybrids' energies to interatomic distances, then picked any further minima of charge +1 that a hybrid might put under the lowest, and up to three of those were converged too. One was passed over if it lay in another relaxed film, or if its own or a neighbour's undoing showed a gain in r²SCAN, or by that fit one of over half its depth in a hybrid. No value is the fit's. A formation energy has the Fermi level at the same method's conduction edge, with the atoms at rest, counts O from ½O₂ and H from ½H₂, and has Kumagai and Oba's correction for a charge's images, as the mean over the cell's converged structures at that charge. The level is the Fermi level at which the lowest forms that were found at the two charges tie, wherever they lie in the cell. It's counted from that edge, so one in the gap is negative. Lengths, charges and harmonic wavenumbers are r²SCAN's. In, Ga and Zn count as bonded to O within 2.65, 2.35 and 2.5 Å, and to H within 2.45, 2.2 and 2.25. A bond to O is broken or made if it passes that by 0.15 Å on both sides.", "film's_making": "The film is modelled by 8 cubic, periodic and stoichiometric cells of 174 atoms, with no surface and no hydrogen of their own. A learned potential cooled each from a melt, at 10 K/ps from 1,900 to 700 K, at no pressure. r²SCAN relaxed the cells to zero pressure, though a cube keeps a shear stress of about 1 GPa, and aged them: it put a vacancy (neutral, and +2) or a proton at each O, or a hydride beside each metal atom, relaxed, undid that and relaxed again, and kept any form that was over 0.04 eV lower with no O–O or metal–metal bond. A wider search can still find lower ones. A sputtered or ALD film isn't made so, and its structure may differ.", "known_errors": "In six cells of different compositions, r²SCAN's search for the proton went on with more starts at every O and about 70% more hops, which lowered the lowest site in one, by 0.06 eV. An anneal by a learned potential, of 32 ps at up to 900 K, then led to a deeper site in two, by 0.12 and 0.18 eV (9 and 15% of the long-range barrier), or in all six, by up to 0.5, if changes that span the cell count. None of those cells was of lowered density. Some of a site's depth in a hybrid may be a gain of the film's that r²SCAN lacks. The remaining tests were of defects at single sites in such films. Forms in five compositions were relaxed again in cells eight times as large, in r²SCAN at the lower cutoff and with no new search. Some bare vacancies then gave their electrons to the band, and fell by 0.4 to 1.5 eV (30% of r²SCAN's gap or more), so the small cell can hold forms that a film wouldn't. They were all three neutral ones whose filled level lay within 0.3 eV of the conduction edge, three of 13 from there to 0.7, and seven of nine at +1 within 0.6, but none of 13 deeper forms. With electrons kept at the defect, 39 levels moved by 0.05 eV (root mean square; 4% of that gap), and 81 formation energies by 0.06, but 20 others, in which more than five atoms move over 0.5 Å, by 0.18 (15%). At the same structures, 16 r²SCAN levels differed in VASP by 0.04 eV, and 40 formation energies by 0.07 (root mean squares; 3 and 5% of the gap). From each method's conduction edge, 29 levels lay on average 0.57 eV higher in r²SCAN than in the RPA with G₀W₀'s edge, and 0.40 higher in HSE06 (19 and 14% of G₀W₀'s gap). DD-PBE0's and HISS's differed from the RPA's by 2 and 5% of it (root mean squares), though their gaps are 17% wider. Those tests were made before the hydroxyl was searched at −1. With about twice the starts its energy stayed within 0.05 eV at 17 of 24 sites, fell at six, by up to 0.3 eV (about 25% of r²SCAN's gap), and rose at one, by 0.4. A site then also starts from the whole cell's other minima, which lowered about one in eight, by a median of 0.3 eV and up to 1.2. Others may be missed by as much. In cells eight times as large, 20 forms with two electrons trapped beside one H were relaxed again too. Five of the nine whose filled level lay over r²SCAN's conduction edge or within 0.3 eV of it gave them to the band, but none of 11 deeper ones. With their electrons kept, their levels moved by 0.05 eV (root mean square; 3% of r²SCAN's gap). With the hydroxyl, 13 r²SCAN levels differed in VASP by 0.02 eV (2% of the gap), and 11 lay on average 0.57 eV over the RPA's, HSE06's 0.36 over, DD-PBE0's 0.04 under and HISS's 0.06 over (19, 12, 1 and 2% of G₀W₀'s gap). The correction for images puts its whole charge at the H, which by a model of two point charges lowers its level by about 0.02 eV.", "lab_check": "We found no measured thermodynamic level or formation energy of this defect in an amorphous film, so those and their trends with composition are unchecked. r²SCAN and HSE06 make H a shallow donor in crystalline ZnO, In₂O₃ and β-Ga₂O₃, as H or muonium is observed to be, while DD-PBE0 and HISS put its (+1/−1) level 0.3 eV under β-Ga₂O₃'s conduction edge. In dense amorphous InGaZnO₄ each method makes the lowest H⁺ stabler than the lowest H⁻ up to the conduction edge, in all eight cells, and in HSE06 no neutral atom was stable at any of 58 sites, as measured carriers and muons imply. A hydroxyl beside two trapped electrons, which was searched after that check, is stabler than the cell's lowest H⁺ at the edge in one of them in DD-PBE0 and HISS, and in none in r²SCAN or HSE06. With no bar set, H⁻'s filled level there (at the 50 or so sites where it stood out from the valence band) was on average 27% shallower in HSE06 than a measured state that grows with H but may be OH's, and 3 to 6% deeper in HISS and DD-PBE0. Five of hydrogen's harmonic wavenumbers in crystalline ZnO and In₂O₃ were 5.3% from measured ones in r²SCAN (root mean square, with the stretches' anharmonicity taken out), which just misses our bar of 5%. HSE06's gap of amorphous InGaZnO₄ is 21% under measured ones, and DD-PBE0's and HISS's are 8 to 9% over.", "cell": {"name": "cell 4", "atoms": "In12 Ga48 Zn12 O102", "side_Å": 12.87, "film's_density_g/cm³": 5.53, "defects_per_cm³": "5e+20"}, "table_in_r²SCAN": {"columns": "the O and its metals; and at its lowest minimum, H's distances to that O and to the next in Å, the furthest move of an atom of the film in Å, and the energy. Energies are in eV, over the table's lowest.", "rows": ["72 Ga3 0.974 2.37 0.2 1.82", "73 InGa2 0.981 1.98 0.2 1.09", "74 InGaZn2 1.026 1.60 0.5 1.29", "75 Ga3 0.976 2.30 0.2 1.17", "76 InGa2Zn 0.987 1.97 0.6 1.16", "77 InGa2 1.067 1.40 0.6 0.51", "78 In2GaZn 1.012 1.59 0.9 0.82", "79 Ga3 0.977 2.24 0.9 1.19", "80 Ga3 0.984 2.20 0.5 1.98", "81 InGa2 0.997 1.81 1.0 1.21", "82 Ga2Zn 0.969 2.18 1.0 0.50", "83 InGa2 0.978 1.98 0.8 1.41", "84 InGaZn 0.996 1.68 0.4 1.21", "85 InGa2 0.992 1.75 1.1 1.53", "86 InZn3 0.970 2.16 0.8 0.92", "87 GaZn3 0.973 1.95 1.1 1.26", "88 InGa2 0.968 2.34 0.3 0.62", "89 InGa2 0.977 2.34 0.4 0.91", "90 Ga2Zn 0.979 2.55 0.4 1.74", "91 Ga3 0.999 1.93 0.3 2.29", "92 In2Ga2 0.992 1.61 0.4 2.03", "93 Ga2Zn 0.979 2.14 0.6 1.89", "94 InGa2 0.967 2.00 0.8 0.73", "95 In2GaZn 0.972 2.25 0.8 1.43", "96 InGa2 0.978 2.25 0.2 1.50", "97 Ga3 1.002 1.59 0.9 0.49", "98 InGa2Zn 0.982 1.98 1.1 1.20", "99 InGa2Zn 1.046 1.52 0.7 1.09", "100 Ga3 0.991 1.64 1.0 1.84", "101 In2Ga2 0.998 1.65 0.7 1.96", "102 InGa2Zn 1.001 1.75 0.5 1.15", "103 InGa2 0.974 2.11 0.4 0.71", "104 Ga3 0.995 2.08 0.4 1.84", "105 Ga2Zn 0.972 2.04 0.3 1.12", "106 In2GaZn 0.975 2.08 0.8 1.15", "107 InGa2 0.970 2.26 0.2 1.09", "108 Ga3 0.970 2.12 1.0 1.39", "109 Ga3 0.983 1.88 0.8 0.83", "110 Ga3 0.976 1.99 0.6 0.64", "111 In2GaZn 0.991 1.83 0.9 1.30", "112 Ga2Zn 0.971 2.29 0.9 1.50", "113 In2Ga 1.005 1.60 0.3 0.68", "114 InGaZn 0.979 1.89 1.4 0.87", "115 Ga3Zn2 0.981 1.82 0.9 1.40", "116 Ga4 1.066 1.36 0.5 1.36", "117 Ga2Zn 0.977 2.42 0.3 1.45", "118 InGa2 0.970 2.63 0.3 1.22", "119 In3Ga 0.979 2.23 0.8 1.53", "120 InGaZn2 1.039 1.47 0.4 0.91", "121 Ga3 0.983 1.83 0.6 0.86", "122 Ga3 0.976 2.31 0.2 1.31", "123 Ga3 0.974 2.01 1.1 0.81", "124 In2Zn 0.970 2.46 0.3 0.68", "125 InGa2 0.980 2.13 0.3 1.41", "126 Ga3 0.970 2.06 0.8 1.21", "127 InGa2 0.973 2.23 0.4 1.14", "128 Ga2Zn 0.971 2.18 0.2 0.91", "129 Ga2Zn 0.978 2.02 0.3 1.08", "130 InGaZn 0.970 2.21 0.3 0.60", "131 Ga2Zn 0.974 2.25 2.6 0.87", "132 Ga2Zn 0.985 2.14 0.3 1.57", "133 Ga2Zn 0.985 1.76 1.8 0.00", "134 In2Ga 0.963 2.13 0.2 0.78", "135 Ga2Zn2 1.001 1.63 0.9 1.17", "136 InGa2 1.001 1.66 0.9 1.14", "137 InGa2 1.035 1.48 0.5 0.48", "138 Ga2Zn 0.982 1.93 0.4 1.03", "139 Ga3 0.973 2.25 0.3 0.97", "140 InGa2Zn 0.987 1.72 0.7 0.97", "141 InGa3 1.067 1.43 1.0 1.30", "142 InGaZn 0.970 2.41 0.8 0.54", "143 InGa2 1.015 1.54 0.9 1.08", "144 Ga3 1.032 1.51 0.9 1.36", "145 Ga3 0.979 2.13 0.3 1.14", "146 Ga4 0.992 1.93 0.9 1.15", "147 InGa2 0.981 1.68 0.3 1.21", "148 Ga2Zn 0.976 2.01 0.5 0.71", "149 InGa2Zn 0.990 1.74 0.4 1.51", "150 InGa2 1.000 1.80 0.4 1.08", "151 Ga2Zn 0.972 2.07 0.3 1.21", "152 Ga3 0.993 1.70 0.5 0.97", "153 InGa2 0.979 1.99 0.9 1.23", "154 Ga3 0.986 1.90 0.9 1.65", "156 InGa2Zn 1.007 1.59 0.5 1.21", "157 Ga3 0.982 2.17 0.3 1.85", "158 Ga3 0.988 1.85 0.8 1.38", "159 In3Ga 0.981 1.88 0.9 1.48", "160 Ga3 1.017 1.61 0.8 1.25", "161 Ga3 0.983 2.04 0.6 2.31", "162 InGa2Zn 0.973 2.59 0.8 1.27", "163 In3 0.970 2.20 0.8 0.38", "164 Ga2Zn 0.999 1.76 0.3 0.94", "165 In2Ga 0.983 1.97 0.3 0.92", "166 Ga3 0.991 1.79 0.3 1.30", "167 InGa2 0.968 2.02 0.6 1.44", "168 Ga2Zn 1.003 1.59 1.0 1.18", "169 InGa2 0.979 1.98 0.2 0.83", "170 Ga2Zn 0.987 1.88 0.3 1.28", "171 Ga2Zn 0.972 2.31 0.3 0.91", "172 Ga3Zn 0.985 1.88 0.3 1.56", "173 In2Ga2 0.982 1.85 1.1 0.86"], "mean_eV": 1.17, "standard_deviation_eV": 0.41, "mean_by_metals_eV": {"In2Ga": "0.79 at 3 sites", "InGaZn": "0.81 at 4 sites", "InGa2": "1.07 at 22 sites", "Ga2Zn": "1.10 at 18 sites", "In2GaZn": "1.17 at 4 sites", "InGa2Zn": "1.20 at 8 sites", "Ga3": "1.35 at 25 sites", "In2Ga2": "1.62 at 3 sites"}}, "O_on_which_no_minimum_was_kept": {"Ga3": 1}, "cell's_gap_eV": {"r²SCAN": 1.89, "HSE06": 3.02, "DD-PBE0": 4.16, "HISS": 3.99, "HSE06, relaxed": 3.07}, "lowest_at_charge_+1": [{"site": "O 133 (Ga2Zn)", "its_metals_in_the_perfect_film_(and_how_many_O_each_has)": "Ga at 1.84 Å (5 O), Zn at 1.87 Å (4 O), Ga at 2.08 Å (5 O)", "hydrogen_is": "a hydroxyl", "hydrogen": [{"nearest_O_Å": 0.985, "next_O_Å": 1.76, "between_those_O_Å": 2.74, "nearest_O's_metals": "Ga at 1.94 Å (5 O), Zn at 2.00 Å (5 O)", "Bader_charge_e": 0.62}], "H's_wavenumbers_cm⁻¹": [3296, 1192, 790], "film's_change": {"furthest_move": "Zn by 1.82 Å", "move_over_0.5_Å": "1 Zn and 2 O", "bonds_broken": "2 Ga–O and 2 Zn–O", "bonds_made": "3 Zn–O"}, "atoms_within_3.5_Å_xyz": "H 0.00 0.00 0.00; O 0.67 0.72 0.03; O -1.08 -1.39 -0.05; O -1.34 0.41 -2.12; Zn 0.24 2.09 1.43; Ga 0.38 -2.52 -0.19; Ga 2.30 0.58 -1.02; Ga -1.57 2.06 -1.32; O 2.09 -2.09 0.25; O -1.66 2.53 0.44; Ga -2.41 -1.01 -1.61; Ga -2.46 -1.35 1.29; O 1.56 0.52 -2.83; O -2.55 0.35 2.09; O 0.91 -2.68 -1.98; Ga 3.00 -1.06 1.44", "formation_energy_eV": {"r²SCAN": -1.08, "HSE06": -0.94, "DD-PBE0": -0.51, "HISS": -0.71, "HSE06, relaxed": -0.92}}, {"site": "O 133 (Ga2Zn)", "its_metals_in_the_perfect_film_(and_how_many_O_each_has)": "Ga at 1.84 Å (5 O), Zn at 1.87 Å (4 O), Ga at 2.08 Å (5 O)", "hydrogen_is": "a hydroxyl", "hydrogen": [{"nearest_O_Å": 0.989, "next_O_Å": 1.69, "between_those_O_Å": 2.66, "nearest_O's_metals": "Ga at 1.94 Å (5 O), Zn at 1.99 Å (4 O)", "Bader_charge_e": 0.62}], "H's_wavenumbers_cm⁻¹": [3223, 1245, 803], "film's_change": {"furthest_move": "Zn by 1.26 Å", "move_over_0.5_Å": "1 Zn and 2 O", "bonds_broken": "1 Ga–O and 1 Zn–O", "bonds_made": "1 Zn–O"}, "atoms_within_3.5_Å_xyz": "H 0.00 0.00 0.00; O 0.64 0.74 0.16; O -1.04 -1.33 0.10; Zn -0.27 1.62 1.69; O -1.35 0.53 -1.96; Ga 0.43 -2.47 -0.05; Ga 2.26 0.73 -0.90; Ga -2.42 -0.90 -1.44; Ga -1.59 2.20 -1.21; O 2.13 -2.04 0.41; O -2.06 0.61 2.14; Ga -2.39 -1.24 1.44; O 1.53 0.67 -2.71; O -1.65 2.68 0.54; O 0.93 -2.57 -1.84; Ga -0.15 0.36 -3.39", "formation_energy_eV": {"r²SCAN": -1.01, "HSE06": -0.85, "DD-PBE0": -0.41, "HISS": -0.58, "HSE06, relaxed": -0.83}}, {"site": "O 133 (Ga2Zn)", "its_metals_in_the_perfect_film_(and_how_many_O_each_has)": "Ga at 1.84 Å (5 O), Zn at 1.87 Å (4 O), Ga at 2.08 Å (5 O)", "hydrogen_is": "a hydroxyl", "hydrogen": [{"nearest_O_Å": 0.998, "next_O_Å": 1.61, "between_those_O_Å": 2.59, "nearest_O's_metals": "Ga at 1.93 Å (5 O), Zn at 2.00 Å (4 O)", "Bader_charge_e": 0.63}], "H's_wavenumbers_cm⁻¹": [3041, 1292, 864], "film's_change": {"furthest_move": "Zn by 1.24 Å", "move_over_0.5_Å": "3 Zn, 3 O and 1 Ga", "bonds_broken": "4 Ga–O and 3 Zn–O", "bonds_made": "1 Ga–O and 5 Zn–O"}, "atoms_within_3.5_Å_xyz": "H 0.00 0.00 0.00; O 0.61 0.78 0.11; O -0.91 -1.32 0.14; Zn -0.32 1.65 1.65; O -1.38 0.59 -1.97; Ga 2.16 0.80 -1.03; Ga 0.51 -2.48 -0.03; Ga -2.41 -0.86 -1.48; Ga -2.27 -1.25 1.45; Ga -1.63 2.26 -1.22; O -2.07 0.64 2.14; O 2.26 -2.13 0.41; O 1.42 0.77 -2.81; O -1.69 2.73 0.54; O 0.94 -2.53 -1.85; O -3.33 -0.48 0.06; Ga 3.05 -0.85 1.41", "formation_energy_eV": {"r²SCAN": -0.93, "HSE06": -0.79, "DD-PBE0": -0.37, "HISS": -0.64, "HSE06, relaxed": -0.77}}], "lowest_H⁻_at_charge_−1,_from_163_starts": [{"hydrogen_is": "H on metal", "hydrogen": [{"nearest_O_Å": 2.338, "its_metals": "Ga at 1.57 Å (4 O)", "Bader_charge_e": -0.41}], "H's_wavenumbers_cm⁻¹": [1854, 907, 598], "film's_change": {"furthest_move": "O by 0.56 Å", "move_over_0.5_Å": "1 O", "bonds_made": "1 Ga–O"}, "atoms_within_3.5_Å_xyz": "H 0.00 0.00 0.00; Ga 1.48 0.39 0.37; O -1.11 -1.92 0.73; O 0.55 2.37 0.00; Zn -1.32 2.01 0.42; O 1.84 -1.33 1.26; Ga -1.91 -0.67 1.89; O 2.53 0.15 -1.13; O -0.62 0.39 2.74; Zn -0.59 -1.13 -2.56; O -2.63 0.75 0.91; O -0.31 0.81 -2.77; Ga 0.41 -2.45 1.62; Ga 0.24 2.56 -1.83; O 2.43 1.63 1.52", "formation_energy_eV": {"r²SCAN": 0.89, "HSE06": 0.71, "DD-PBE0": 0.22, "HISS": 0.31, "HSE06, relaxed": 0.68}}, {"hydrogen_is": "H on metal", "hydrogen": [{"nearest_O_Å": 2.504, "its_metals": "Ga at 1.68 Å (5 O), Zn at 1.74 Å (4 O)", "Bader_charge_e": -0.47}], "H's_wavenumbers_cm⁻¹": [1616, 1043, 740], "film's_change": {"furthest_move": "O by 0.52 Å", "move_over_0.5_Å": "1 O", "bonds_broken": "2 Ga–O"}, "atoms_within_3.5_Å_xyz": "H 0.00 0.00 0.00; Ga 1.38 -0.29 -0.92; Zn -0.49 -0.53 1.58; O -2.18 0.63 -1.06; O 0.50 0.59 -2.52; O 2.48 -0.71 0.58; O 2.11 1.60 -0.41; O 0.61 0.96 2.44; O 0.88 -2.07 -1.52; O -0.39 -2.43 1.14; O -2.38 0.29 1.71; Ga -1.20 1.29 -2.47; Ga -2.60 1.60 0.41; Ga -0.34 -3.04 -0.64; O -1.21 2.87 0.91; In 2.75 1.19 1.61; O -2.12 -2.53 -0.91; In 0.87 3.33 -0.61", "formation_energy_eV": {"r²SCAN": 0.89, "HSE06": 0.7, "DD-PBE0": 0.2, "HISS": 0.26, "HSE06, relaxed": 0.66}}], "level_(+1/−1)_with_H⁻_alone_at_−1,_from_the_conduction_edge_eV": {"r²SCAN": 0.98, "HSE06": 0.82, "DD-PBE0": 0.35, "HISS": 0.49, "HSE06, relaxed": 0.79}, "methods_agree_on_its_sign": true, "lowest_hydroxyls_beside_two_trapped_electrons_at_charge_−1,_from_376_starts": [{"hydrogen_is": "a hydroxyl", "hydrogen": [{"nearest_O_Å": 0.966, "next_O_Å": 2.35, "between_those_O_Å": 3.09, "nearest_O's_metals": "Zn at 2.01 Å (4 O), In at 2.16 Å (5 O)", "Bader_charge_e": 0.58}], "trapped_electrons": {"of_the_highest_filled_level": "In with 4 O has 27% (and gains 0.79 e), In with 5 O has 12% (and gains 0.32 e)", "closest_of_those_metals": "In–In at 2.84 Å, against 3.30 in the perfect film"}, "H's_wavenumbers_cm⁻¹": [3737, 797, 552], "film's_change": {"furthest_move": "O by 2.32 Å", "move_over_0.5_Å": "2 O and 1 Zn", "bonds_broken": "2 In–O and 1 Zn–O", "bonds_made": "2 Zn–O"}, "atoms_within_3.5_Å_xyz": "H 0.00 0.00 0.00; O -0.53 -0.26 -0.76; O 1.77 -1.05 1.13; Zn -1.59 0.95 -1.96; In 0.56 -1.04 -2.46; O -1.80 -0.49 2.29; O 2.26 -1.57 -1.31; In 3.06 0.11 -0.21; O 0.65 0.84 2.95; Zn -3.07 -0.52 0.82; O -2.93 1.38 0.21; Ga 1.86 -2.73 0.18; O -0.14 2.32 -2.36; Ga 1.38 -0.92 2.88; Ga -1.19 1.02 3.07; O -1.54 -0.89 -3.01", "formation_energy_eV": {"r²SCAN": 0.07, "HSE06": -0.27, "DD-PBE0": -0.75, "HISS": -0.63, "HSE06, relaxed": -0.31}, "notes": ["It came from the search at a single site, whose runs are in that one's record."]}, {"hydrogen_is": "a hydroxyl", "hydrogen": [{"nearest_O_Å": 0.969, "next_O_Å": 2.4, "between_those_O_Å": 3.16, "nearest_O's_metals": "Ga at 1.94 Å (5 O), Ga at 2.12 Å (5 O)", "Bader_charge_e": 0.6}], "trapped_electrons": {"of_the_highest_filled_level": "In with 5 O has 37% (and gains 0.98 e)"}, "H's_wavenumbers_cm⁻¹": [3678, 886, 652], "film's_change": {"furthest_move": "O by 1.33 Å", "move_over_0.5_Å": "1 O", "bonds_broken": "1 In–O"}, "atoms_within_3.5_Å_xyz": "H 0.00 0.00 0.00; O 0.74 -0.27 0.57; O -0.92 2.10 -0.70; Ga 2.43 0.26 -0.21; O -1.72 0.19 1.86; O 1.74 1.35 -1.60; Ga -0.14 0.10 2.83; Ga 1.45 -2.15 1.23; O -1.35 -2.00 -1.68; In 0.88 -1.95 -2.06; In -1.41 2.34 1.36; O 0.38 1.81 2.48; Ga -2.89 -0.82 0.92; Ga 0.64 2.79 -1.37; O -3.20 0.01 -0.69; O 0.41 -3.25 0.17; O 0.72 -1.59 2.85; O 3.00 -1.18 0.99; Ga -1.36 -3.20 -0.31", "formation_energy_eV": {"r²SCAN": 0.57, "HSE06": 0.34, "DD-PBE0": -0.08, "HISS": 0.2, "HSE06, relaxed": 0.29}, "notes": ["Here, in r²SCAN, the highest filled level lies over the conduction edge or within 0.3 eV of it, so in a larger cell the band may take its electrons."]}, {"hydrogen_is": "a hydroxyl", "hydrogen": [{"nearest_O_Å": 0.969, "next_O_Å": 2.36, "between_those_O_Å": 2.66, "nearest_O's_metals": "Ga at 2.02 Å (5 O), In at 2.17 Å (6 O), Zn at 2.22 Å (4 O)", "Bader_charge_e": 0.59}], "trapped_electrons": {"of_the_highest_filled_level": "In with 4 O has 31% (and gains 0.89 e), Ga with 4 O has 8% (and gains 0.18 e)", "closest_of_those_metals": "In–Ga at 2.75 Å, against 3.61 in the perfect film"}, "H's_wavenumbers_cm⁻¹": [3699, 823, 784], "film's_change": {"furthest_move": "In by 2.15 Å", "move_over_0.5_Å": "1 In and 1 O", "bonds_broken": "3 In–O", "bonds_made": "1 In–O"}, "atoms_within_3.5_Å_xyz": "H 0.00 0.00 0.00; O 0.17 -0.95 0.07; O 2.24 0.68 -0.33; Ga 2.14 -1.25 -0.25; O -0.58 1.74 -1.81; O -0.35 0.21 2.59; Zn 0.51 -1.47 2.20; In -0.67 -2.12 -1.56; O 0.29 -0.56 -2.87; Ga -2.08 0.38 2.09; O -2.23 1.76 0.92; In 1.47 1.42 -2.21; O 2.30 -1.82 1.53; In -0.58 3.35 0.68; O 1.48 -2.89 -1.26", "formation_energy_eV": {"r²SCAN": 0.88, "HSE06": 0.68, "DD-PBE0": 0.27, "HISS": 0.62, "HSE06, relaxed": 0.64}, "notes": ["Here, in r²SCAN, the highest filled level lies over the conduction edge or within 0.3 eV of it, so in a larger cell the band may take its electrons.", "The film doesn't go back once this form is undone, but in r²SCAN stays 0.72 eV over where it began, which could hide a gain of its own."]}, {"hydrogen_is": "a hydroxyl", "hydrogen": [{"nearest_O_Å": 0.98, "next_O_Å": 1.91, "between_those_O_Å": 2.8, "nearest_O's_metals": "Ga at 1.91 Å (5 O), Ga at 1.95 Å (5 O)", "Bader_charge_e": 0.62}], "trapped_electrons": {"of_the_highest_filled_level": "Ga with 3 O has 20% (and gains 0.56 e), In with 4 O has 19% (and gains 0.62 e)", "closest_of_those_metals": "Ga–In at 2.72 Å, against 3.59 in the perfect film"}, "H's_wavenumbers_cm⁻¹": [3449, 1186, 718], "film's_change": {"furthest_move": "O by 2.08 Å", "move_over_0.5_Å": "1 O, 1 In and 3 Ga", "bonds_broken": "2 In–O and 3 Ga–O", "bonds_made": "1 In–O and 2 Ga–O"}, "atoms_within_3.5_Å_xyz": "H 0.00 0.00 0.00; O -0.93 -0.30 -0.11; O 1.48 0.46 1.12; Ga -2.06 1.21 0.14; Ga 0.61 -0.75 2.27; Ga -1.03 -2.25 -0.13; O 1.04 -1.26 -1.95; O -0.77 2.02 1.37; O 0.24 -2.28 1.42; O 1.41 1.60 -1.78; Ga -0.28 1.78 -2.41; Ga 1.01 2.14 1.96; O -1.50 2.42 -1.23; Ga -0.49 -1.36 -2.97; O -0.73 -0.05 3.25; O -1.25 0.37 -3.07; Zn 2.37 0.00 -2.37; Ga 1.85 -2.66 -0.99; O -1.76 -2.19 -1.94; O 3.10 -1.50 -0.19; Ga 3.35 0.21 0.89", "formation_energy_eV": {"r²SCAN": 0.99, "HSE06": 0.63, "DD-PBE0": 0.12, "HISS": 0.24, "HSE06, relaxed": 0.6}}], "that_level_with_the_lower_of_H⁻_and_a_hydroxyl_beside_two_trapped_electrons_eV": {"r²SCAN": 0.57, "HSE06": 0.33, "DD-PBE0": -0.12, "HISS": 0.04, "HSE06, relaxed": 0.31}, "methods_agree_on_that_one's_sign": false, "notes": ["The defect was undone at 35 minima of charge +1, and the film gained under 0.05 eV at each."], "run_times": ["rough r²SCAN relaxations of a search, in our DFT code, 79 runs (174 to 175 atoms): 8 to 53 s each on one H200.", "rough r²SCAN relaxations of a search, in our DFT code (175 atoms): 36 s on one H100.", "r²SCAN single points at the search's sites, with the search for lower states, in our DFT code, 5 runs (175 atoms): 21 to 81 s each on one H200.", "r²SCAN relaxation and single point, in our DFT code, 7 runs (174 to 175 atoms): 11 to 14 s each on one H200.", "single points in HSE06, DD-PBE0, HISS, with the search for lower states, in our DFT code, 16 runs (174 to 175 atoms): 36 to 60 s each on one H200.", "HSE06 relaxation and single point, in our DFT code, 7 runs (174 to 175 atoms): 19 to 24 s each on one H200.", "r²SCAN relaxation and single point, in our DFT code (175 atoms): 15 s on one H100.", "single points in r²SCAN, HSE06, DD-PBE0, HISS, with the search for lower states, in our DFT code (174 atoms): 114 s on one H200.", "single points in HSE06, with the search for lower states, in our DFT code (174 atoms): 37 s on one H200.", "the whole cell's rough r²SCAN force constants, by finite differences, in our DFT code, 13 runs (175 atoms): 118 to 138 s each on one H200.", "HSE06 relaxation and single point, in our DFT code, 4 runs (175 atoms): 23 to 36 s each on one H100.", "r²SCAN saddle search and single point, in our DFT code, 8 runs (175 atoms): 13 to 16 s each on one H200.", "HSE06 saddle search and single point, in our DFT code, 8 runs (175 atoms): 25 to 63 s each on one H200.", "the molecule H₂ in each method, in our DFT code (2 atoms): 68 s on one H200.", "r²SCAN saddle search and single point, in our DFT code, 3 runs (175 atoms): 211 to 934 s each on 8 vCPUs (AMD EPYC, Intel Xeon).", "single points in HSE06, DD-PBE0, HISS, with the search for lower states, in our DFT code, 6 runs (175 atoms): 39 to 58 s each on one H100.", "HSE06 saddle search and single point, in our DFT code, 3 runs (175 atoms): 31 to 40 s each on one H100.", "the whole cell's rough r²SCAN force constants, by finite differences, in our DFT code, 3 runs (175 atoms): 135 to 147 s each on one H100.", "r²SCAN force constants by finite differences, in our DFT code, 7 runs (175 atoms): 10 to 15 s each on one H200.", "rough r²SCAN relaxations of a search, in our DFT code, 100 runs (174 to 175 atoms): 136 to 2,433 s each on 4 vCPUs (AMD EPYC, Intel Xeon).", "r²SCAN relaxation and single point, in our DFT code, 4 runs (174 to 175 atoms): 149 to 217 s each on 8 vCPUs (AMD EPYC, Intel Xeon).", "r²SCAN force constants by finite differences, in our DFT code, 3 runs (175 atoms): 378 to 561 s each on 8 vCPUs (AMD EPYC, Intel Xeon)."]}